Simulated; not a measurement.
{"material": "amorphous Sb₅₉Te₄₁", "family": "selector and phase-change alloys", "design": {"base": "Te", "second": "Sb", "second_percent": 59, "third": null, "third_percent": 0, "fourth": null, "fourth_percent": 0}, "nominal_atomic_percent": {"Sb": 59.0, "Te": 41.0}, "method": "A learned potential (a NEP) cooled 6 melts of about 101 atoms (starting temperature 1200 K) at 2.1 to 6.3 K/ps, under 0.3 GPa, and another, PET-MAD, annealed them. r²SCAN+rVV10 then relaxed each glass's atoms and volume at 0 K. The melts were cooled under a load, which was chosen to bring six trial glasses near their measured densities. So fast a quench leaves more disorder than a real glass has, and the composition may really crystallise or unmix. The cells were relaxed in r²SCAN+rVV10 at one k-point, without spin, first by VASP and then more tightly by our DFT code, which moved a cell's atoms by up to 0.38 Å. The density, the neighbours, the spectrum and HSE06's levels are our DFT code's, of the cells as it left them. The moduli, the formation energy and any dielectric constant are VASP's, of the cells as VASP had left them. A cell counts as relaxed if no force is over 0.15 eV/Å. A learned potential proposes how the ions follow a strain or a field, and directions in which it slides are pinned. That can leave one cell's modulus a fifth too high. The moduli are Voigt's averages, an upper bound. Neighbours are counted within 0.4 Å of the sum of their covalent radii but not across four-membered rings, and their means are over the atoms. The mean bond length averages each kind of bond's median. The formation energy is from the elements' crystals and molecules, whose runs had their own cutoff and k-meshes, with no correction. The electrons' responses are plain r²SCAN's. The spectrum is our DFT code's, of independent electrons on a 2×2×2 mesh, with the empty bands raised by HSE06's shift. Tauc's line is fitted where α is 100,000 to 400,000 per cm. The index is at 1550 nm, from that spectrum alone. The index leaves out the defects' absorption, below the Tauc gap or under 0.25 eV in r²SCAN. A nearly gapless cell's index can be a fifth from the others'. The gap between a cell's HSE06 levels is left out where its gap at Γ in r²SCAN+rVV10 is under 0.25 eV, as such a cell may have a lower state with spin. In plain r²SCAN the mean gap of the cells whose HSE06 gaps are given is 0.37 eV at Γ, but 0.18 eV on the spectrum's mesh, so a gap at Γ can overstate a cell's band gap.", "check_against_measurements": {"summary": "Against measurements on chalcogenide films and glasses, this method's mean error, and its root-mean-square error in a change, were: density 3% low and 4% (32 cases, and 1 with no value); Young's modulus 14% low and 20% (32 cases); index 7% high and 11% (18 cases); dielectric constant κ 4% high and 24% (8 cases, and 2 with no value); Tauc gap 22% low and 29% (27 cases). Over amorphous materials of all sorts, they were 1% high and 2% for 50 bond lengths, and 1% high and 13% for 53 coordination numbers. Between like materials the Tauc gap did no better than predicting no change. There were too few cases to judge dielectric constant κ. No formation energy or thermal conductivity was compared. The check didn't have our DFT code's relaxation, spectra and levels, so the errors with those are untested.", "properties": {"density": {"bar": "met", "least_change_taken_as_resolved": "10%"}, "Young's modulus": {"bar": "missed, with an error in a change of 20%, against a bar of 13% and 44% for predicting no change", "least_change_taken_as_resolved": "22%"}, "refractive index": {"bar": "missed, with an error in a change of 11%, against a bar of 3.5% and 22% for predicting no change", "least_change_taken_as_resolved": "13%"}, "mean bond length": {"bar": "missed, with an error in a change of 2.7% among films, against a bar of 2% and 22% for predicting no change", "least_change_taken_as_resolved": "4%"}, "mean coordination number": {"bar": "missed, with an error in a change of 13% (15% among films), against a bar of 10% and 69% for predicting no change", "least_change_taken_as_resolved": "17%"}}, "failed": {"Tauc gap, between like materials": "an error in a change of 29%, against a bar of 9% and 24% for predicting no change"}}, "density_g_per_cm3": {"mean": 5.985, "standard_error": 0.022, "cells": 4}, "youngs_modulus_gpa": null, "refractive_index": {"mean": 5.439, "standard_error": 0.088, "cells": 4}, "tauc_gap_ev": {"mean": 0.445, "standard_error": 0.015, "cells": 4}, "mean_coordination": {"mean": 2.733, "standard_error": 0.034, "cells": 4}, "mean_bond_length_angstrom": {"mean": 2.888, "standard_error": 0.004, "cells": 4}, "formation_energy_ev_per_atom": {"mean": 0.047, "standard_error": 0.003, "cells": 4}, "reuss_lower_bound_on_youngs_modulus_gpa": null, "neighbours": {"Sb": {"Sb": {"number": 1.672, "median_distance_angstrom": 2.913}, "Te": {"number": 1.466, "median_distance_angstrom": 2.874}}, "Te": {"Sb": {"number": 2.102, "median_distance_angstrom": 2.874}, "Te": {"number": 0.048, "median_distance_angstrom": 2.905}}}, "spectrum": {"note": "Near and below the gap it includes the defect states that so fast a quench leaves. There one cell's transition can dominate, and so coarse a mesh can exaggerate it. Points that those lowest transitions dominate are left out.", "photon_energy_ev": [0.9, 1.4, 1.9, 2.4, 2.9, 3.4], "epsilon_2": [12.793, 20.574, 25.095, 25.866, 22.096, 17.471]}, "each_cells_hse06_gap_between_levels_at_gamma_ev": [0.412, 0.507, 0.686, null], "hse06_shift_of_the_spectrum_ev": 0.215, "each_cells_refractive_index": [5.543, 5.396, 5.605, 5.206], "notes_on_the_results": {"why_null": "Values of youngs_modulus_gpa and reuss_lower_bound_on_youngs_modulus_gpa that aren't known to be sound are left out.", "remarks": ["4 of the 6 melts showed Bragg peaks at first, and ended amorphous only when cooled again, faster.", "2 of the 6 melts ended with crystallites or stacked layers, and are left out.", "Cell 2 gave no response to a field. As VASP had left it, its Born charges missed their sum rule by over 0.1 e an atom, as a stalled run's can, and it is left out.", "Cell 4 gave no response to a field. The electrons didn't reach self-consistency.", "HSE06's highest filled and lowest empty levels at Γ may be a defect's.", "HSE06's shift is how much further apart it puts the six levels on each side of the gap, on average, than r²SCAN does.", "Tauc's line is fitted to the cells' mean r²SCAN spectrum of independent electrons, raised by HSE06's shift, where α is 100,000 to 400,000 cm⁻¹.", "The cells that have a spectrum have a mean density of 5.985 g/cm³.", "These cells' mean spectrum absorbs at the index's wavelength (α is about 80,000 cm⁻¹), so that figure is the real part."]}, "run_times": ["melt and quench on a learned NEP in LAMMPS, and an anneal on PET-MAD-S 1.6, 6 runs (98 to 102 atoms): 1,273 to 1,365 s each on 4 vCPUs (AMD EPYC).", "r²SCAN+rVV10 relaxation in our DFT code, 4 runs (98 to 102 atoms): 73 to 157 s each on 8 vCPUs (Intel Xeon).", "r²SCAN optical spectrum and HSE06 levels in our DFT code, 4 runs (98 to 102 atoms): 117 to 228 s each on 16 vCPUs (AMD EPYC, Intel Xeon)."]}